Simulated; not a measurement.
{"formula": "MgPd2Zn2Ga2", "space_group": "R-3m", "property": "optical response and colour of a metal", "method": {"name": "r²SCAN", "program": "dft", "known_error": "In our tests on 21 metals, its reflectance near 633 nm missed the measured one by 4 percentage points in the median, but by 19 to 28 in copper, TiN and AuAl₂, and in an earlier test by 38 in VN."}, "notes": ["The spectrum is that of independent particles, without local fields or spin–orbit coupling. The free electrons' damping isn't calculated, but taken as 0.1 eV. The transitions between bands are smeared by 0.1 eV, and their lifetimes, which would smooth peaks and dips, are left out.", "A reflectance is a flat surface's at normal incidence, and the colour is that of its mirror reflection in daylight. They and ε are means over polarisations. The film is free-standing and has that mean ε, and the sunlight is AM1.5G. The sphere is far smaller than the wavelength, and a value for a range is a mean over photon energy. The dip is the lowest clear local minimum from 390 to 750 nm, and its place is only rough.", "The lowest plasmon is taken as the first energy at which ε₁ rises through zero with an ε₂ under 2, or under 5 if that zero is sharp. The strongest peak of energy loss can lie far higher. Over 8 eV ε₁ often grazes zero, so the plasmon can be many eV wide, and another zero could have counted. Its energy hasn't been tested against measurement."], "structure": {"cell": {"a": 4.332, "c": 20.238}, "sites": [["Mg", "3a", 0, 0, 0], ["Pd", "6c", 0, 0, 0.2621], ["Zn", "6c", 0, 0, 0.1359], ["Ga", "6c", 0, 0, 0.4044]], "relaxed_in": "r²SCAN", "starting_structure": "a calculated one from the Alexandria database"}, "values": {"unscreened_plasma_energy_of_free_electrons_eV": 7.13, "least_unscreened_plasma_energy_over_polarisations_eV": 4.3, "polarisation_of_plasmon_and_onset": "across c", "lowest_plasmon_eV": 14.25, "interband_onset_eV": null, "reflectance_percent": {"450 nm": 59, "550 nm": 64, "633 nm": 64, "650 nm": 65}, "permittivity_at_633_nm": {"ε1": -6.3, "ε2": 21}, "dip_in_reflectance": {"wavelength_nm": 420, "reflectance_percent": 58}, "interband_ε2": {"0.5 eV": 25, "0.75 eV": 18, "1 eV": 19, "1.25 eV": 21, "1.5 eV": 22, "2 eV": 21, "3 eV": 13, "5 eV": 5.2}, "plasmonic_quality_−ε1/ε2_at_633_nm": 0.3, "colour_CIELAB": {"L*": 84, "a*": -1, "b*": 4, "C*": 4}, "sunlight_absorbed_by_an_opaque_piece_percent": 30, "daylight_through_a_10_nm_film_percent": 22, "width_of_hyperbolic_range_eV": 0.1, "absorption_of_a_small_sphere_in_water_um2_per_um3": {"400 to 700 nm": 17, "700 to 1350 nm": 2.9}, "mean_interband_ε2_from_800_to_2500_nm": 20}, "ground_state": {"method": "r²SCAN", "program": "dft", "energy_above_hull_meV_per_atom": 39, "magnetic_order": "none"}, "notes_on_the_results": {"notes": ["The free electrons' plasma energy is 7.13 eV (8.2 across c and 4.3 along c). The plasmon is given for light polarised across c, where the crystal conducts best. With the transitions between bands, the lowest plasmon lies at 14.25 eV, where that polarisation's ε₁ rises through zero and ε₂, with the free electrons' part, is 0.93.", "Up to 8 eV, the mean ε₂ of the transitions between bands has a local peak of 22 at 1.4 eV. For light polarised across c, the ε₂ of the transitions between bands is already over 1 at 0.3 eV, the lowest energy that is looked at, so no onset is given. A clear window, in which it stays under 1 just above the plasmon, is looked for only where the plasmon lies under 5 eV.", "The absorption of a small sphere of it in water has no strong, clear peak between 0.5 and 5 eV, but rises to 89 μm² per μm³ by 5 eV. The sphere's plasmon needs ε₁ near −3.5 and a small ε₂.", "From 1.10 eV to 1.20 eV the crystal is hyperbolic: ε₁ is negative for one polarisation and positive for another, and in both larger in size than ε₂. The loss matters least at 1.16 eV, where ε is −42 + 22i across c and 24 + 23i along c. Its lower end is set by the positive ε₁, and just beyond it ε is 21 + 21i along c. Its upper end is set by the positive ε₁, and just beyond it ε is 26 + 26i along c."]}, "run_times": {"this_property": ["r²SCAN single point with independent-particle optics (7 atoms, 675 k-points, 93 bands, k·p interpolation between the k-points): 62 s on 4 vCPUs (AMD EPYC)."]}}